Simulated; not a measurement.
{"formula": "Ag2MnSnS4", "space_group": "Pmn2_1", "property": "infrared spectrum", "method": {"name": "r²SCAN, from the harmonic vibrations at Γ and the Born charges, with those charges from Berry phases, and with the electronic permittivity in PBEsol+U (U = 3.9 eV on Mn)", "program": "dft", "known_error": "In our tests of r²SCAN on 200 measured infrared and Raman lines of 41 crystals, half of the frequencies were within 1.6% and nine in ten within 7%, soft ones worst, but no intensity was compared with a measurement; none of those tests was on a magnet."}, "notes": ["By symmetry, the optical modes are 10A2, seen in Raman spectra alone; and 13A1 + 9B1 + 13B2, seen in both Raman and infrared spectra.", "Only a few kinds of bond are examined in naming a mode's motion, so it may also stretch others.", "The magnetic order has less symmetry than the atoms, and the modes are averaged over its domains, so any splitting that it causes is left out.", "The lines are at their harmonic, transverse frequencies. Stability away from Γ wasn't calculated. Intensities are areas, averaged over directions and for a mole of the formula as it's written. A relative one has the largest as 100, and is null where symmetry forbids the line. Brackets give the direction of the field that is absorbed. Only the main shares of the kinetic energy are given.", "The values leave out spin–orbit coupling.", "The remaining notes are on the crystal's structure and ground state.", "r²SCAN can choose the wrong magnetic order, or give one to a crystal that really has none."], "caution": "Some of these results are doubtful; see the notes after them.", "values": {"infrared_active_lines": 35, "strongest_line_cm-1": 323, "its_intensity_km_per_mol": 318, "total_intensity_km_per_mol": 1815, "highest_polar_longitudinal_frequency_cm-1": 360, "lines": [{"frequency_cm-1": 29, "symmetry": "A2", "relative_intensity": null, "raman_active": true, "kinetic_energy": "Ag 87%"}, {"frequency_cm-1": 36, "symmetry": "A1 (∥ c)", "relative_intensity": 0, "raman_active": true, "kinetic_energy": "Ag 71%"}, {"frequency_cm-1": 42, "symmetry": "A2", "relative_intensity": null, "raman_active": true, "kinetic_energy": "Ag 88%"}, {"frequency_cm-1": 44, "symmetry": "B1 (∥ a)", "relative_intensity": 0, "raman_active": true, "kinetic_energy": "Ag 48%, Sn 21%, Mn 17%"}, {"frequency_cm-1": 48, "symmetry": "A2", "relative_intensity": null, "raman_active": true, "kinetic_energy": "Sn 41%, Mn 27%, S 25%"}, {"frequency_cm-1": 49, "symmetry": "B1 (∥ a)", "relative_intensity": 0, "raman_active": true, "kinetic_energy": "Ag 89%"}, {"frequency_cm-1": 49, "symmetry": "B2 (∥ b)", "relative_intensity": 0, "raman_active": true, "kinetic_energy": "Ag 71%"}, {"frequency_cm-1": 50, "symmetry": "A1 (∥ c)", "relative_intensity": 0, "raman_active": true, "kinetic_energy": "Ag 77%"}, {"frequency_cm-1": 57, "symmetry": "B2 (∥ b)", "relative_intensity": 0, "raman_active": true, "kinetic_energy": "Ag 68%, Sn 16%"}, {"frequency_cm-1": 61, "symmetry": "A2", "relative_intensity": null, "raman_active": true, "kinetic_energy": "Ag 83%"}, {"frequency_cm-1": 63, "symmetry": "B1 (∥ a)", "relative_intensity": 0, "raman_active": true, "kinetic_energy": "Ag 85%"}, {"frequency_cm-1": 75, "symmetry": "A1 (∥ c)", "relative_intensity": 0, "raman_active": true, "kinetic_energy": "Sn 34%, Ag 32%, Mn 19%"}, {"frequency_cm-1": 81, "symmetry": "B2 (∥ b)", "relative_intensity": 0, "raman_active": true, "kinetic_energy": "Sn 34%, Mn 31%, S 18%"}, {"frequency_cm-1": 82, "symmetry": "A1 (∥ c)", "relative_intensity": 0, "raman_active": true, "kinetic_energy": "Sn 38%, Mn 33%, S 18%"}, {"frequency_cm-1": 98, "symmetry": "B2 (∥ b)", "relative_intensity": 6, "raman_active": true, "kinetic_energy": "Ag 59%, Sn 22%"}, {"frequency_cm-1": 120, "symmetry": "B2 (∥ b)", "relative_intensity": 0, "raman_active": true, "kinetic_energy": "Mn 41%, Sn 25%, Ag 17%"}, {"frequency_cm-1": 132, "symmetry": "A1 (∥ c)", "relative_intensity": 0, "raman_active": true, "kinetic_energy": "Ag 42%, Mn 24%, Sn 17%"}, {"frequency_cm-1": 138, "symmetry": "A2", "relative_intensity": null, "raman_active": true, "kinetic_energy": "Mn 40%, S 28%, Sn 27%"}, {"frequency_cm-1": 142, "symmetry": "A1 (∥ c)", "relative_intensity": 0, "raman_active": true, "kinetic_energy": "Mn 41%, Sn 26%, S 19%"}, {"frequency_cm-1": 147, "symmetry": "B1 (∥ a)", "relative_intensity": 1, "raman_active": true, "kinetic_energy": "Mn 40%, Sn 24%, S 21%"}, {"frequency_cm-1": 149, "symmetry": "B2 (∥ b)", "relative_intensity": 0, "raman_active": true, "kinetic_energy": "Mn 38%, Sn 26%, S 18%"}, {"frequency_cm-1": 177, "symmetry": "A2", "relative_intensity": null, "raman_active": true, "kinetic_energy": "S 87%"}, {"frequency_cm-1": 180, "symmetry": "B1 (∥ a)", "relative_intensity": 48, "raman_active": true, "kinetic_energy": "S 84%"}, {"frequency_cm-1": 213, "symmetry": "A1 (∥ c)", "relative_intensity": 64, "raman_active": true, "kinetic_energy": "S 84%"}, {"frequency_cm-1": 219, "symmetry": "A2", "relative_intensity": null, "raman_active": true, "kinetic_energy": "S 90%"}, {"frequency_cm-1": 220, "symmetry": "B1 (∥ a)", "relative_intensity": 0, "raman_active": true, "kinetic_energy": "S 100%"}, {"frequency_cm-1": 228, "symmetry": "B2 (∥ b)", "relative_intensity": 14, "raman_active": true, "kinetic_energy": "S 92%"}, {"frequency_cm-1": 238, "symmetry": "A2", "relative_intensity": null, "raman_active": true, "kinetic_energy": "S 88%"}, {"frequency_cm-1": 243, "symmetry": "B1 (∥ a)", "relative_intensity": 0, "raman_active": true, "kinetic_energy": "S 88%"}, {"frequency_cm-1": 246, "symmetry": "B2 (∥ b)", "relative_intensity": 0, "raman_active": true, "kinetic_energy": "S 94%"}, {"frequency_cm-1": 253, "symmetry": "A1 (∥ c)", "relative_intensity": 23, "raman_active": true, "kinetic_energy": "S 93%", "motion": "stretches Mn–S"}, {"frequency_cm-1": 263, "symmetry": "B1 (∥ a)", "relative_intensity": 53, "raman_active": true, "kinetic_energy": "S 72%, Mn 27%", "motion": "stretches Mn–S"}, {"frequency_cm-1": 267, "symmetry": "A2", "relative_intensity": null, "raman_active": true, "kinetic_energy": "S 73%, Mn 26%", "motion": "stretches Mn–S"}, {"frequency_cm-1": 271, "symmetry": "B2 (∥ b)", "relative_intensity": 45, "raman_active": true, "kinetic_energy": "S 73%, Mn 24%", "motion": "stretches Mn–S"}, {"frequency_cm-1": 275, "symmetry": "A1 (∥ c)", "relative_intensity": 18, "raman_active": true, "kinetic_energy": "S 72%, Mn 25%", "motion": "stretches Mn–S"}, {"frequency_cm-1": 282, "symmetry": "A1 (∥ c)", "relative_intensity": 11, "raman_active": true, "kinetic_energy": "S 70%, Mn 25%", "motion": "stretches Mn–S"}, {"frequency_cm-1": 287, "symmetry": "B2 (∥ b)", "relative_intensity": 28, "raman_active": true, "kinetic_energy": "S 70%, Mn 27%", "motion": "stretches Mn–S"}, {"frequency_cm-1": 321, "symmetry": "A1 (∥ c)", "relative_intensity": 0, "raman_active": true, "kinetic_energy": "S 98%", "motion": "stretches Sn–S"}, {"frequency_cm-1": 323, "symmetry": "B1 (∥ a)", "relative_intensity": 100, "raman_active": true, "kinetic_energy": "S 80%, Sn 20%", "motion": "stretches Sn–S"}, {"frequency_cm-1": 328, "symmetry": "A2", "relative_intensity": null, "raman_active": true, "kinetic_energy": "S 79%, Sn 21%", "motion": "stretches Sn–S"}, {"frequency_cm-1": 329, "symmetry": "B2 (∥ b)", "relative_intensity": 3, "raman_active": true, "kinetic_energy": "S 95%", "motion": "stretches Sn–S"}, {"frequency_cm-1": 333, "symmetry": "A1 (∥ c)", "relative_intensity": 12, "raman_active": true, "kinetic_energy": "S 83%, Sn 16%", "motion": "stretches Sn–S"}, {"frequency_cm-1": 340, "symmetry": "B2 (∥ b)", "relative_intensity": 11, "raman_active": true, "kinetic_energy": "S 82%, Sn 17%", "motion": "stretches Sn–S"}, {"frequency_cm-1": 343, "symmetry": "B2 (∥ b)", "relative_intensity": 49, "raman_active": true, "kinetic_energy": "S 80%, Sn 19%", "motion": "stretches Sn–S"}, {"frequency_cm-1": 343, "symmetry": "A1 (∥ c)", "relative_intensity": 82, "raman_active": true, "kinetic_energy": "S 82%, Sn 16%", "motion": "stretches Sn–S"}]}, "structure": {"cell": {"a": 7.896, "b": 7.143, "c": 6.694}, "sites": [["Ag", "4b", 0.253, 0.1725, 0], ["Mn", "2a", 0, 0.6576, 0.0176], ["Sn", "2a", 0, 0.3362, 0.5139], ["S", "2a", 0, 0.3465, 0.1531], ["S", "2a", 0, 0.6459, 0.6568], ["S", "4b", 0.2495, 0.8321, 0.1222]], "relaxed_in": "r²SCAN", "starting_structure": "a calculated one from the Materials Project"}, "ground_state": {"method": "r²SCAN", "program": "dft", "energy_above_hull_meV_per_atom": 5, "magnetic_order": "antiferromagnetic"}, "notes_on_the_results": {"notes": ["HSE06 gave no electronic permittivity. One of its runs stopped before its end. So PBEsol stood in for HSE06, with a U of 3.9 eV on Mn. In our tests PBEsol+U's value was 8 to 34% above HSE06's in seven magnets, and 81% in one with a narrow gap, so it doesn't compare well with another crystal's in HSE06.", "The second strongest line, at 343 cm⁻¹, is 82% as strong as the strongest, so a small error could make them change places.", "The Born charges, as means over directions and each element's atoms, are 1.04 for Ag, 1.99 for Mn, 3.10 for Sn and −1.80 for S. A line's dipole needn't follow from the mean Born charges, since their principal values run from −2.63 to −1.14 for S.", "The remaining notes are on the crystal's structure and ground state.", "The crystal lies 5 meV per atom above another structure of this formula, one built by analogy with a form of Ag₂ZnSnS₄, in space group I-4.", "Without a U, the gap in r²SCAN of a compound with moments on an open d shell can be several times too narrow."]}, "run_times": {"this_property": ["r²SCAN finite-difference Γ-point phonons with their ground state (32 atoms, 32 k-points, spin-polarised): 32 min on 16 vCPUs (Intel Xeon).", "r²SCAN single point with Berry-phase polarisation, 49 runs (32 atoms, 96 k-points, spin-polarised): 83 s to 7.0 min each on 16 vCPUs, summing to 3.3 h.", "HSE06 single point (32 atoms, 16 k-points, spin-polarised): 4.8 min on 16 vCPUs (Intel Xeon).", "HSE06 DFPT permittivity and Born charges with their ground state, unfinished (32 atoms, 16 k-points, spin-polarised): 10 h on 32 vCPUs (Intel Xeon).", "PBEsol+U single point (32 atoms, 16 k-points, spin-polarised): 81 s on 4 vCPUs (Intel Xeon).", "PBEsol+U single point (32 atoms, 54 k-points, spin-polarised): 46 s on 16 vCPUs (Intel Xeon).", "PBEsol+U single point with band energies, 3 runs (32 atoms, 54 k-points, spin-polarised): from 41 s (bands at 10 k-points) to 4.6 min (bands at 88 k-points) on 16 vCPUs (Intel Xeon), summing to 6.2 min.", "PBEsol+U DFPT permittivity and Born charges with their ground state (32 atoms, 54 k-points, further k-points of its own for the field's response, spin-polarised): 18 min on 16 vCPUs (Intel Xeon).", "Together these used 390 vCPU-hours."]}}